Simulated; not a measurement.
{"property": "capture of carriers at a defect's level", "host": "monoclinic HfO₂", "formula": "HfO2", "space_group": "P2_1/c", "defect": "N on a site of O", "symbol": "N_O", "level": "(+4/+3)", "lies_on": "site 2 of O's 2 kinds (3 Hf at a mean 2.08 Å in the crystal)", "method": "Every value is calculated by DFT, and not measured, in our plane-wave PAW DFT code. Each is under its method's name: the screened hybrid HSE06; DD-r²SCAN, which is r²SCAN with a share of 1/ε∞ = 0.22 of unscreened exact exchange; the middle-range hybrid HISS; or plain r²SCAN, whose gap is too narrow. The cell has 144 sites, on r²SCAN's lattice, with one mean-value k-point and smooth cutoffs centred on 510 eV (HSE06 and HISS) and 540 eV (DD-r²SCAN and r²SCAN). Each charge's start came from a search of many sites, shapes and spins in r²SCAN and HSE06, on an earlier build. HSE06 relaxed those starts. To find two states that a downhill path joins, one charge's structure is then given the other charge and relaxed. Each method relaxed both states at those spins, and followed each along the line through the minima, with closed shells kept unpolarised. Lower electronic states were searched for at both minima's structures, and not at the other points. The points take a looser SCF tolerance than the default, which moved a test's energy by under 0.2 meV. Where the carrier leaves its orbital on the defect, the difference of the two curves is extended as a straight line. Levels have Kumagai and Oba's correction (Phys. Rev. B 89, 195205), and count from that method's own band edges. The ions beyond the cell are added, as a second vibration that a point charge displaces, to the relaxation energies, Huang–Rhys factors, light, barriers and cross-sections. Cross-sections follow Alkauskas, Yan and Van de Walle (Phys. Rev. B 90, 075202), on each method's anharmonic curves. All take HSE06's electron–phonon coupling with the bands within 26 meV of the edge, uncorrected for the cell's charge, and a point charge's Sommerfeld factor at HSE06's harmonic mean mass. That analysis is by our own code. There is no spin–orbit coupling, dispersion term, vibrational entropy or narrowing of the gap by vibrations.", "lab_check": {"result": "This kind missed most of the marks that were set before it was compared with measurements. Only its levels passed. The figures are HSE06's, mostly for Si, Ge and GaN, and no gate oxide or silicon nitride was checked.", "levels": "Passed in HSE06 and DD-r²SCAN, and missed in the other two. 55 of 57 were found, and missed by 0.13 eV on average (10% of the gap), and by up to 0.67. DD-r²SCAN's missed by 0.13, HISS's by 0.18 and r²SCAN's by 0.28. Differences within a host missed by 0.14 eV, which is 90% of their mean size, though those over 0.2 eV had the right sign in 93% of pairs. The only three in oxides (Ga₂O₃ and ZnO) were all about 0.4 eV too shallow (34 to 71% of their depth). HSE06's gaps of GaN and AlN are 8% too narrow, and the other hybrids' 5 to 16% too wide. Oxides' gaps may be further off.", "relaxation_energies": "Missed. 20 were too large by 0.17 eV on average (53% of the measured mean), as an offset and not a factor, and the other hybrids' were larger still. In GaN about 0.07 eV of that comes from how the measured ones are defined. Changes within a host were good to 28%, and those over 0.1 eV had the right sign in 96% of pairs. Ten phonon energies were 37% too low, largely as they leave out the ions beyond the cell.", "light": "Missed. All 16 energies were too low, by 0.45 eV on average (17%; DD-r²SCAN's missed by 12% and HISS's by 11%) and by up to 1.3 in ZnO, though changes over 0.2 eV within a host all had the right sign. Ten widths in GaN were within 11% on average, but their order was unreliable.", "cross_sections": "Missed badly. 30 of 44 got a value. The 16 that release under three times their relaxation energy were off by a median factor of 10, and by up to 10⁵. The other 14 were off by a median factor of about 6,000, and by up to 10¹⁰ or more, nearly all too low, as were all 7 at attractive centres.", "barriers": "Missed. The cross-sections' own had a value for only 11, which missed by 0.02 eV on average, or as much as their size. Of the 16 classical barriers on the curves, 8 were under 0.1 eV, and the rest were 0.12 to 2.3 eV. So a high barrier or a small cross-section here doesn't show that the real capture is slow."}, "known_error": "A random sample, of 69 levels of 25 defects, was repeated in HSE06 in a cell about twice as large, at one k-point. In gaps over 2 eV the levels moved by 0.3% of the gap on average, the relaxation energies by 1.5% of their mean and the barriers by 5% of theirs. In narrower gaps those were 1.3%, 7% and 27%, the last mostly in a few cases. Cross-sections typically moved under twofold, but at worst by over 10⁵ (in Ge). By the later, fuller set of those repeats, about one in nine distances between the minima, and one in seven Huang–Rhys factors, moved by 10% or more. Searching 26 crossings in all coordinates changed their barriers by about 20% of their mean, and lowered 5 by over 0.1 eV. In a small cell, VASP's HSE06 repeated 172 sums of the two relaxation energies to 0.3% of their mean in the wider gaps, and to 0.5% in the narrower. In one more it ended in another electronic state, and was 55% higher. A barrier that rests on an extended curve is rough. Searching 61 defects again, with three times the random moves, found a lower state at 7 of their 183 stable charges (4%).", "definitions": "Q is the mass-weighted distance along the straight line from the higher charge's minimum (x = 0) to the lower's (x = 1). A charge's relaxation energy is its energy at the other's structure above its own minimum. Its phonon energy is from the cell's curvature along Q about that minimum, and its Huang–Rhys factor counts the phonons in its relaxation. A barrier on the curves is the least classical energy at which the two states meet, with the carrier at its band's edge. Tunnelling or a crossing off the line can make a real activation energy far lower, and a repulsive centre's field adds to it. Marcus's is (released − λ)²/4λ, for the mean relaxation energy λ, where the two are within twofold. A capture is inverted if it releases more than the final charge's relaxation energy. Light's energies are vertical ones, between the level and that band's edge. They're given where they lie in the gap and both charges keep the carrier on the defect, and don't show that it glows. A width is at half height, for a Gaussian. It takes one vibration along the line for all those in the cell, and so is narrower than they would give wherever soft and stiff ones both take part. A cross-section is for direct capture by many phonons alone, into one final structure, and is the coefficient over √(3kT/m), with the density-of-states mass. It leaves out capture through excited or hydrogen-like states, other vibrations, Auger capture and light, so a real one can be far larger. The carrier is taken to be in its band, though many oxides trap holes by themselves. A host's atom between the sites, with an empty site beside it, has sometimes just swung aside by about 1 Å, with its bonds whole. A small v is a vacancy.", "notes_with_values_in_HSE06_unless_they_name_another_method": ["In this host HSE06 traps a hole with no defect, about 0.11 eV from its band's edge. So a defect binds one only by as much as its level is deeper than that."], "band_gap_eV": {"HSE06": 5.72, "DD-r²SCAN": 6.58, "HISS": 6.58, "r²SCAN": 4.59}, "level_above_valence_band_eV": {"HSE06": 1.65, "DD-r²SCAN": 2.12, "HISS": 2.24, "r²SCAN": 0.84}, "distance_between_the_minima_u½Å": {"HSE06": 3.47, "DD-r²SCAN": 3.46, "HISS": 3.49, "r²SCAN": 3.39}, "longest_move_of_an_atom_Å": {"HSE06": 0.32, "DD-r²SCAN": 0.32, "HISS": 0.32, "r²SCAN": 0.32}, "part_of_each_relaxation_energy_from_ions_beyond_the_cell_eV": 0.28, "states": [{"charge": 4, "net_spin_μB": 1, "structure_in_HSE06": "One N lies between the sites, with 2 O at 1.33 to 1.35 Å and 2 Hf at 2.41 to 2.59 Å. A 3-fold site of O is empty, 2.14 Å from the N.", "relaxation_is_a_rough_one_from_an_extended_curve_in": "r²SCAN", "relaxation_energy_eV": {"HSE06": 1.78, "DD-r²SCAN": 1.86, "HISS": 1.94, "r²SCAN": 1.61}, "phonon_energy_meV": {"HSE06": 30, "DD-r²SCAN": 30, "HISS": 31, "r²SCAN": 29}, "Huang_Rhys_factor": {"HSE06": 54.0, "DD-r²SCAN": 55.0, "HISS": 57.0, "r²SCAN": 49.0}}, {"charge": 3, "net_spin_μB": 0, "structure_in_HSE06": "One N lies between the sites, with 2 O at 1.44 to 1.46 Å and 2 Hf at 2.20 to 2.50 Å. A 3-fold site of O is empty, 2.12 Å from the N.", "relaxation_energy_eV": {"HSE06": 1.79, "DD-r²SCAN": 1.84, "HISS": 1.88, "r²SCAN": 1.69}, "phonon_energy_meV": {"HSE06": 42, "DD-r²SCAN": 43, "HISS": 43, "r²SCAN": 41}, "Huang_Rhys_factor": {"HSE06": 39.0, "DD-r²SCAN": 40.0, "HISS": 40.0, "r²SCAN": 38.0}}], "electron_capture": {"reaction": "N_O(+4) + e⁻ → N_O(+3)", "centre": "attractive", "energy_released_eV": {"HSE06": 4.07, "DD-r²SCAN": 4.46, "HISS": 4.34, "r²SCAN": 3.74}, "barrier_on_the_curves_eV": {"HSE06": "not found, as the level stops moving", "DD-r²SCAN": "not found, as the level stops moving", "HISS": "not found, as the level stops moving", "r²SCAN": "not found, as the level stops moving"}, "Marcus's_barrier_eV": {"HSE06": 0.73, "DD-r²SCAN": 0.92, "HISS": 0.77, "r²SCAN": 0.66}, "emitted_light_eV": {"HSE06": 2.28, "DD-r²SCAN": 2.62, "HISS": 2.46, "r²SCAN": 2.05}, "its_width_at_0_K_eV": {"HSE06": 0.51, "DD-r²SCAN": 0.52, "HISS": 0.51, "r²SCAN": 0.51}, "absorbed_light_that_frees_the_carrier_eV": {"DD-r²SCAN": 6.32, "HISS": 6.28}, "no_cross_section": "The curves give none."}, "hole_capture": {"reaction": "N_O(+3) + h⁺ → N_O(+4)", "centre": "repulsive", "energy_released_eV": {"HSE06": 1.65, "DD-r²SCAN": 2.12, "HISS": 2.24, "r²SCAN": 0.84}, "barrier_rests_on_an_extended_curve_in": "r²SCAN", "barrier_on_the_curves_eV": {"HSE06": 0.0, "DD-r²SCAN": 0.01, "HISS": 0.01}, "Marcus's_barrier_eV": {"HSE06": 0.0, "DD-r²SCAN": 0.01, "HISS": 0.01, "r²SCAN": 0.1}, "emitted_light_eV": {"DD-r²SCAN": 0.26, "HISS": 0.29}, "absorbed_light_that_frees_the_carrier_eV": {"HSE06": 3.44, "DD-r²SCAN": 3.96, "HISS": 4.12, "r²SCAN": 2.54}, "no_cross_section": "No usable electron–phonon coupling was obtained."}, "agreement_between_methods": {"the_level_lies": {"in the gap's lower half": "HSE06, DD-r²SCAN, HISS and r²SCAN"}, "the_electron's_capture_is": {"inverted": "HSE06, DD-r²SCAN, HISS and r²SCAN"}, "the_hole's_capture_is": {"not inverted": "HSE06 and r²SCAN", "inverted": "DD-r²SCAN and HISS"}, "range_of_λ_among_the_hybrids_as_percent_of_its_mean": 7}, "atoms_in_HSE06": {"orbital_that_takes_the_carrier": "By Löwdin's projections at x = 0.5 and one k-point, which can make like atoms differ, it has 54% on N1 (mostly p), 14% on O1 (mostly p), 11% on O2 (mostly p) and 6% on Hf4 (mostly d), and 1% on the half of the atoms that is furthest from the defect.", "bonds_and_near_distances_that_change_most_Å_from_+4_to_+3": ["Hf4–N1 2.592 → 2.196", "Hf7–O1 2.543 → 2.359", "Hf6–N1 3.215 → 3.051", "O2–Hf5 2.324 → 2.181", "N1–O1 1.334 → 1.461", "Hf4–O1 2.273 → 2.169"], "columns": "atom | place at x = 0, in Å from the defect's middle | move to x = 1, in Å | moments at x = 0 and 1, in μB | Bader charges likewise", "nearest_atoms": ["N1 | -0.09 0.89 0.58 | -0.31 -0.03 -0.07 | 0.57 0.00 | 0.19 -0.21", "O1 | -0.29 0.09 1.63 | 0.08 0.04 0.13 | 0.18 0.00 | -0.86 -0.98", "O2 | -0.63 2.09 0.88 | 0.04 0.14 0.04 | 0.13 0.00 | -0.88 -0.94", "O3 | 2.14 -0.47 0.25 | 0.00 0.02 0.02 | 0.00 0.00 | -1.41 -1.42", "Hf1 | 1.35 0.80 -1.35 | -0.05 0.01 0.04 | 0.01 0.00 | 2.76 2.75", "Hf2 | -1.85 -2.06 -0.89 | -0.01 0.01 0.01 | 0.00 0.00 | 2.73 2.73", "Hf3 | 0.95 -1.76 1.40 | -0.01 0.05 0.02 | 0.01 0.00 | 2.74 2.74", "O4 | -0.85 -2.47 0.93 | -0.01 0.01 0.00 | 0.00 0.00 | -1.37 -1.38", "O5 | 0.39 -0.23 -2.87 | -0.02 0.01 0.02 | 0.00 0.00 | -1.38 -1.38", "O6 | -0.38 1.86 -1.70 | 0.01 0.05 -0.03 | 0.01 0.00 | -1.34 -1.34", "O7 | 2.03 2.18 0.11 | -0.01 -0.01 0.02 | 0.02 0.00 | -1.39 -1.40", "Hf4 | -2.35 1.02 1.84 | 0.14 -0.06 -0.09 | 0.01 0.00 | 2.75 2.73", "O8 | -0.42 -3.32 -1.59 | -0.01 0.00 0.00 | 0.00 0.00 | -1.36 -1.36", "Hf5 | 0.97 3.71 1.32 | -0.01 -0.01 0.00 | 0.02 0.00 | 2.76 2.77", "Hf6 | -1.65 3.26 -0.94 | 0.01 0.00 0.03 | 0.01 0.00 | 2.78 2.78", "Hf7 | 0.44 0.70 3.99 | -0.01 0.00 -0.03 | 0.01 0.00 | 2.78 2.78"]}, "curves_in_HSE06": {"columns": "x | Q in u½Å | the cell's energy in eV above its own minimum, of N_O(+4) | of N_O(+3). Brackets mark a point that the curve leaves out, as one charge's electrons are changing their state there or before it, and a dash one that wasn't obtained.", "points": ["-1.31 | -4.55 | 2.623 | (4.786)", "-1.00 | -3.49 | 1.434 | (3.679)", "-0.69 | -2.39 | 0.627 | 2.844", "-0.33 | -1.14 | 0.135 | 2.127", "0.00 | 0.00 | 0.000 | 1.510", "0.25 | 0.87 | 0.079 | 1.004", "0.50 | 1.74 | 0.333 | 0.516", "0.75 | 2.61 | 0.796 | 0.146", "1.00 | 3.47 | 1.496 | 0.000", "1.25 | 4.35 | (2.385) | 0.178", "1.46 | 5.06 | – | 0.619", "1.67 | 5.81 | – | 1.416", "1.89 | 6.57 | – | 2.614"]}, "host_crystal": {"primitive_cell_Å": ["5.1136 0.0000 -0.0068", "0.0000 5.1816 0.0000", "-0.8647 0.0000 5.2237"], "supercell_matrix": [[-1, 2, -1], [1, 2, 1], [2, -1, -1]], "nearest_image_Å": 12.4, "means_over_directions_in_r²SCAN": {"optical_permittivity": 4.55, "static_permittivity": 17.6, "mean_longitudinal_optical_phonon_meV": 83}, "masses_of_one_band_and_valley_in_HSE06": {"electron": {"density_of_states": 1.6, "harmonic_mean": 1.3}, "hole": {"density_of_states": 3.1, "harmonic_mean": 2.7}}}, "notes_on_the_results": {"notes_with_values_in_HSE06_unless_they_name_another_method": ["In N_O(+4), N has left its site.", "This N_O(+3) lies 0.32 eV above the lowest that was found at that charge, and so is metastable. The level between the two charges' lowest states is at 1.33 eV from the valence band's edge.", "In N_O(+3), N has left its site.", "N_O(+3) is never the lowest charge (a negative U), by at least 0.06 eV: +4 and +2 are equal at 1.27 eV from the valence band's edge.", "In HSE06, DD-r²SCAN, HISS and r²SCAN the level stops moving along the line before it reaches the conduction band. An excited state, which an extended curve may follow, or other motions could still take it there, so this doesn't show that electrons are captured slowly."]}, "run_times": ["HSE06 relaxation and search for lower electronic states in our DFT code, 4 runs (144 atoms): 29 to 35 s each on one H100.", "HSE06 in our DFT code: both charges' relaxations, the points of both curves, and the searches for lower electronic states (144 atoms): 210 s on one H100.", "HSE06 relaxation of the perfect supercell, and band edges in the primitive cell, in our DFT code (144 atoms): 19 s on one H200.", "HSE06 electron–phonon couplings with the band edges in our DFT code (144 atoms): 175 s on one H100.", "DD-r²SCAN in our DFT code: both charges' relaxations, the points of both curves, and the searches for lower electronic states (144 atoms): 266 s on one H100.", "DD-r²SCAN relaxation of the perfect supercell, and band edges in the primitive cell, in our DFT code (144 atoms): 17 s on one H200.", "HISS in our DFT code: both charges' relaxations, the points of both curves, and the searches for lower electronic states (144 atoms): 266 s on one H100.", "HISS relaxation of the perfect supercell, and band edges in the primitive cell, in our DFT code (144 atoms): 49 s on one H200.", "r²SCAN in our DFT code: both charges' relaxations, the points of both curves, and the searches for lower electronic states (144 atoms): 992 s on 32 vCPUs (Intel Xeon).", "r²SCAN relaxation of the perfect supercell, and band edges in the primitive cell, in our DFT code (144 atoms): 20 s on 32 vCPUs (AMD EPYC)."]}